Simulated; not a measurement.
{"formula": "Pd15Cu4In", "space_group": "P4/mmm", "property": "relaxed structure and formation energy", "method": {"name": "r²SCAN", "program": "dft", "known_error": "On alloys and other crystals with few anions or none in our tests, it missed measured formation enthalpies by 0.05 eV per atom and volumes by 1.5% on average. Its competing phases and elements may have used any of our builds. Put on one zero, their energies agreed within 0.13 meV per atom in nine of ten, but about one magnetic run in fifty ended in another state."}, "notes": ["A learned potential took the relaxation's first steps, and DFT finished it. No distortion of lower symmetry was looked for, except any that an order of spins or orbitals brings, so the crystal may be unstable against one.", "The hull is built from a list of measured and predicted phases of these elements, in the same method. Most of those were relaxed by a learned potential and then loosely by DFT, which in a few left the potential's cell as it was.", "In our tests the cohesive energies of 22 transition metals missed by 0.4 eV per atom on average, and a compound carries its elements' errors in proportion.", "The states at the Fermi level are averaged over about 0.1 eV.", "A label such as Pd1 counts that element's sites, in the structure's order.", "The formation energy is relative to fcc Pd (ferromagnetic in r²SCAN, unlike the real metal; the moments lower that metal by about 10 meV per Pd atom), fcc Cu and tetragonal In.", "Our list of phases has no other structure of this formula, so none was compared."], "values": {"formation_energy_eV_per_atom": -0.139, "energy_above_hull_meV_per_atom": 14, "cohesive_energy_eV_per_atom": 4.11, "band_gap_eV": 0.0, "states_at_fermi_level_per_eV_per_atom": 0.99, "unenhanced_sommerfeld_coefficient_mJ_per_K2_per_mol_of_atoms": 2.34, "density_g_per_cm3": 11.25, "volume_Å3_per_atom": 14.5, "magnetic_order": "none", "dimensions_of_bonding": 3, "is_polar": false, "nearest_neighbours_Å": {"Pd–Cu": 2.7, "Pd–Pd": 2.7, "Pd–In": 2.75}, "neighbours": {"Pd1": "4 In at 2.75 Å and 8 Pd at 2.83 Å [cuboctahedron]", "Pd2, Pd3 and Pd4": "8 Pd at 2.70 to 2.75 Å and 4 Cu at 2.71 to 2.75 Å [cuboctahedron]", "Pd5": "2 Cu at 2.71 Å, 8 Pd (2 at 2.72, 4 at 2.75 and 2 at 2.83 Å) and 2 In at 2.83 Å [cuboctahedron]", "Pd6": "4 Cu (2 at 2.70 and 2 at 2.71 Å) and 8 Pd (4 at 2.71 and 4 at 2.75 Å) [cuboctahedron]", "Cu1 and Cu2": "12 Pd at 2.70 to 2.75 Å [cuboctahedron]", "In": "12 Pd (4 at 2.75 and 8 at 2.83 Å) [cuboctahedron]"}, "shortest_distances_of_other_pairs_Å": {"Cu–Cu": 3.77, "In–In": 3.88, "Cu–In": 3.96}, "lowest_mixture_of_other_formulas": [{"formula": "Pd8In", "space_group": "I4/mmm", "share_of_atoms": 0.45, "formation_energy_eV_per_atom": -0.231, "structure_is_from": "Alexandria"}, {"formula": "PdCu", "space_group": "Pm-3m", "share_of_atoms": 0.4, "formation_energy_eV_per_atom": -0.124, "structure_is_from": "the Materials Project"}, {"formula": "Pd", "share_of_atoms": 0.15}], "energy_above_that_mixture_meV_per_atom": 14}, "structure": {"cell": {"a": 3.883, "c": 19.237}, "sites": [["Pd", "1a", 0, 0, 0], ["Pd", "2e", 0, 0.5, 0.5], ["Pd", "2g", 0, 0, 0.2061], ["Pd", "2g", 0, 0, 0.4023], ["Pd", "4i", 0, 0.5, 0.1073], ["Pd", "4i", 0, 0.5, 0.3041], ["Cu", "2h", 0.5, 0.5, 0.2058], ["Cu", "2h", 0.5, 0.5, 0.4018], ["In", "1c", 0.5, 0.5, 0]], "relaxed_in": "r²SCAN", "before_relaxation": {"source": "a calculated one from the Alexandria database", "space_group": "P4/mmm", "cell": {"a": 3.917, "c": 19.606}, "sites": [["Pd", "1a", 0, 0, 0], ["Pd", "2e", 0, 0.5, 0.5], ["Pd", "2g", 0, 0, 0.2056], ["Pd", "2g", 0, 0, 0.4019], ["Pd", "4i", 0, 0.5, 0.1069], ["Pd", "4i", 0, 0.5, 0.3037], ["Cu", "2h", 0.5, 0.5, 0.2051], ["Cu", "2h", 0.5, 0.5, 0.4015], ["In", "1c", 0.5, 0.5, 0]]}}, "notes_on_the_results": {"notes": ["The relaxed crystal is itself among the listed phases, one from Alexandria.", "No lower state came from starting with parallel or opposed spins. The first, coarse run had moments, which died in the relaxation."]}, "run_times": {"relaxation_and_ground_state": ["The learned potential PET-MAD, first guess at the structure, which DFT may not use (20 atoms): 9 s on 4 vCPUs (AMD EPYC).", "r²SCAN single point, 2 runs (20 atoms): 35 s (128 k-points, light settings) and 49 s (36 k-points, spin-polarised) on 4 vCPUs (Intel Xeon).", "r²SCAN single point, 19 runs (20 atoms): from 20 s to 71 s (both of those: 128 k-points, spin-polarised, light settings) on 16 vCPUs (Intel Xeon), summing to 11 min.", "r²SCAN relaxation, 2 runs (20 atoms, 128 k-points, spin-polarised, 4 steps): 37 to 38 s each on 16 vCPUs (Intel Xeon).", "r²SCAN single point with band energies (20 atoms, 144 k-points, bands at 111 k-points): 34 s on 16 vCPUs (Intel Xeon).", "Together these used 3.4 vCPU-hours."]}}